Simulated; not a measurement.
{"formula": "Fe7Ni", "space_group": "Im-3m", "property": "magnetocrystalline anisotropy and orbital moments", "method": {"name": "r²SCAN with spin–orbit coupling, by second variation with a local stand-in for r²SCAN's exchange–correlation kernel in the spins' response", "program": "dft", "known_error": "We haven't tested its orbital moments against measurements."}, "notes": ["Orbital moments are means over a site's atoms, within atomic spheres, in second variation, and positive where parallel to the atom's spin.", "The finest k-mesh has 512 points, with 62 empty bands and a smearing of 0.1 eV.", "An element's sites are numbered as they come in the structure.", "The remaining notes are on the crystal's structure and ground state.", "r²SCAN puts the magnetic metals Cr, Fe and Co too low in energy beside many of their compounds, so one that has been made can seem unstable, most of all where that element is among its competing phases.", "r²SCAN can give a metal moments that are too large, or that the real one lacks, and can choose the wrong order."], "structure": {"cell": {"a": 5.706}, "sites": [["Fe", "6b", 0, 0.5, 0.5], ["Fe", "8c", 0.25, 0.25, 0.25], ["Ni", "2a", 0, 0, 0]], "relaxed_in": "r²SCAN", "starting_structure": "a calculated one from the Open Quantum Materials Database"}, "values": {"anisotropy_constant_MJ_per_m3": null, "spin_magnetisation_T": 2.48, "orbital_moments_μB": {"spins along a": {"Fe1": 0.038, "Fe2": 0.042, "Ni": 0.063}}}, "ground_state": {"method": "r²SCAN", "program": "dft", "energy_above_hull_meV_per_atom": 2, "magnetic_order": "ferromagnetic"}, "notes_on_the_results": {"notes": ["Spin–orbit coupling is added to the collinear state by second variation. In r²SCAN the spin moments within atomic spheres are Fe1 2.70, Fe2 2.89, Ni 1.08 μB.", "The crystal and its order are cubic, so to second order in the coupling no direction is favoured. The fourth-order constant that is left isn't calculated. In a metal it is usually some hundredths of a MJ/m³, but can be much more where an atom has a large orbital moment."]}, "run_times": {"this_property": ["r²SCAN single point with force-theorem magnetic anisotropy (8 atoms, 8×8×8 k-mesh, spin-polarised): 40 s on 4 vCPUs (AMD EPYC)."]}}